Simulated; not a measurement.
{"formula": "In2SnS", "space_group": "I-42d", "property": "lattice thermal conductivity", "of": {"temperature_K": 300}, "method": {"name": "the phonons' Boltzmann equation with three-phonon, four-phonon and isotope scattering but none by electrons, and wave-like tunnelling between branches, on forces from r²SCAN+rVV10", "program": "The DFT code, phono3py 4.13 and FourPhonon 1.3, with our own scripts for the force constants", "known_error": "In our test of r²SCAN near 300 K on 44 crystals that are bonded in three dimensions, it lay typically 13% above single crystals' measured values and 50% above polycrystals', and one in ten was off by a factor of 2. None of those was a metal or a magnet, or held hydrogen."}, "notes": ["The crystal is taken as perfectly ordered, and any mixing of its elements on one kind of site, as in a solid solution, would usually lower the conductivity, and greatly if their masses differ widely.", "The conductivity is a mean over directions, for the perfect lattice as it is at 0 K, whether or not that survives to this temperature.", "The force constants were fitted to the forces in 140 randomly displaced supercells, without the long-range forces of Born charges, which need a gap.", "The strongest bonds set the cubic forces' share, which says little of a loosely held atom.", "The carriers' medians are weighted by the heat that each mode carries, and that of the free path needn't be the product of the other two. These medians follow whichever modes still carry the heat, so more scattering can raise them.", "Branches are counted from the lowest at each wavevector.", "The phonons' mesh has 1,210 wavevectors, and a listed mode's share of the heat is that of all its equivalent wavevectors together. The modes nearest Γ also stand for the longer waves that the mesh misses, so their shares, and those of the lowest frequencies, depend on the mesh. The four-phonon rates are sampled at random, so the lifetime and share of a mode that is scattered mostly that way can be far off.", "Tunnelling between branches is in the conductivity, and is left out of the shares of the heat and of the medians.", "The grains' walls are taken to scatter every phonon. The values by axis within one grain have the bulk crystal's tunnelling.", "The heat capacity and the diffusivity too are the vibrations' alone.", "The supercells' electrons are smeared by 0.2 eV, which weakens any anomaly that comes from the Fermi surface.", "Wavevectors q are in the reciprocal axes of the conventional cell.", "The values leave out spin–orbit coupling."], "caution": "The crystal's structure or ground state is in some doubt; see the notes after the results.", "values": {"conductivity_W_per_m_K": 4.3, "conductivity_by_axis_W_per_m_K": {"a": 4.4, "b": 4.4, "c": 4.2}, "isotopically_pure_conductivity_W_per_m_K": 4.4, "conductivity_in_100_nm_grains_W_per_m_K": 2.3, "conductivity_by_axis_within_one_100_nm_grain_W_per_m_K": {"a": 2.3, "b": 2.3, "c": 2.1}, "frequency_below_which_heat_is_carried_in_100_nm_grains_cm-1": {"50%": 37, "90%": 107}, "percent_of_heat_by_the_lowest_three_branches_in_100_nm_grains": 53, "lattice_thermal_diffusivity_mm2_per_s": 3.3, "isochoric_heat_capacity_MJ_per_m3_K": 1.3, "heat_carriers": {"median_free_path_nm": 86, "median_speed_km_per_s": 1.7, "median_lifetime_ps": 57, "percent_of_heat_capacity_that_carries_half_the_heat": 0.99}, "frequency_below_which_heat_is_carried_cm-1": {"50%": 27, "90%": 84}, "percent_of_heat_by_frequency_cm-1": {"0 to 20": 31, "20 to 40": 43, "40 to 60": 10, "60 to 80": 5, "80 to 100": 4, "100 to 120": 4, "over 120": 3}, "percent_of_heat_by_branch": {"1": 26, "2": 28, "3": 20, "4": 3, "5": 3, "6": 3, "7 to 24": 18}, "modes_that_carry_the_most_heat": [{"branch": 3, "at": "q = (1/11, 0, 0)", "equivalent_wavevectors": 4, "frequency_cm-1": 16, "speed_km_per_s": 3.3, "lifetime_ps": 200, "percent_of_heat": 5.1}, {"branch": 2, "at": "q = (1/11, 0, 0)", "equivalent_wavevectors": 4, "frequency_cm-1": 11, "speed_km_per_s": 2.1, "lifetime_ps": 410, "percent_of_heat": 4.4}, {"branch": 3, "at": "q = (1/11, 0, 1/5)", "equivalent_wavevectors": 8, "frequency_cm-1": 27, "speed_km_per_s": 3.5, "lifetime_ps": 66, "percent_of_heat": 3.4}, {"branch": 3, "at": "q = (1/11, 1/11, 0)", "equivalent_wavevectors": 4, "frequency_cm-1": 26, "speed_km_per_s": 3.6, "lifetime_ps": 120, "percent_of_heat": 3.2}, {"branch": 3, "at": "q = (0, 0, 1/5)", "equivalent_wavevectors": 2, "frequency_cm-1": 18, "speed_km_per_s": 3.5, "lifetime_ps": 180, "percent_of_heat": 2.8}, {"branch": 1, "at": "q = (1/11, 0, 0)", "equivalent_wavevectors": 4, "frequency_cm-1": 10, "speed_km_per_s": 2.1, "lifetime_ps": 260, "percent_of_heat": 2.6}, {"branch": 1, "at": "q = (1/11, 0, 1/5)", "equivalent_wavevectors": 8, "frequency_cm-1": 10, "speed_km_per_s": 1.4, "lifetime_ps": 280, "percent_of_heat": 2.4}, {"branch": 2, "at": "q = (1/11, 0, 1/5)", "equivalent_wavevectors": 8, "frequency_cm-1": 16, "speed_km_per_s": 2.1, "lifetime_ps": 120, "percent_of_heat": 2.2}], "heat_capacity_weighted_anharmonic_linewidth_percent_of_frequency": 1.8, "cubic_forces_at_classical_thermal_displacements_percent_of_harmonic": 21, "four_phonon_percent_of_heat_carrying_phonons_scattering": 22, "tunnelling_percent_of_conductivity": 2}, "structure": {"cell": {"a": 6.196, "c": 12.726}, "sites": [["In", "8d", 0.2672, 0.25, 0.125], ["Sn", "4a", 0, 0, 0], ["S", "4b", 0, 0, 0.5]], "relaxed_in": "r²SCAN+rVV10", "starting_structure": "a calculated one from the Alexandria database"}, "ground_state": {"method": "r²SCAN+rVV10", "program": "dft", "energy_above_hull_meV_per_atom": 80, "magnetic_order": "none"}, "notes_on_the_results": {"notes": ["In r²SCAN+rVV10 the crystal has no gap, or one of under 0.1 eV. Heat that electrons carry, which is most of a good metal's, is left out, and so is their scattering of phonons. In our test, InAs, InSb and black phosphorus, whose calculated gaps are under 0.1 eV, came within 13% of their measured conductivities. Cu, TiC and θ-TaN came within 15% of the lattice's part in published calculations that have that scattering, but W was 4 times as high. Al was about 2 to 3.5 times as high as published even without it. TiN, HfN, TaC and NbC, which were checked for their high values, were 4 to 9 times as high as published lattice parts.", "The conductivity would be 33% higher without four-phonon scattering, and unchanged in the relaxation-time approximation.", "Our own correction for the longest sound waves, which phono3py's mesh samples poorly, gives 13% of the conductivity.", "Tunnelling isn't calculated again for the mean values without four-phonon scattering, with one isotope of each element and in grains, but is held at 0.09 W/(m K).", "By the fitted force constants, the lowest optical mode at Γ is 40 cm⁻¹, moving the atoms mostly perpendicular to c, with 59% of its kinetic energy on In and 39% on Sn; and the lowest mode of the waves that double the cell, at q = (1/2, 1/2, 0), is 31 cm⁻¹, with 58% of its kinetic energy on In and 37% on Sn. Under 40 cm⁻¹ the fit can be off by tens of cm⁻¹, and can hide a weak instability.", "A separate calculation of its harmonic spectrum, by frozen waves, found no imaginary mode at its own wavevectors.", "The remaining notes are on the crystal's structure and ground state.", "The ground state's bands, in r²SCAN+rVV10, touch or overlap only slightly, and that functional can close a real gap."]}, "run_times": {"this_property": ["Drawing of randomly displaced supercells: 2 s on 4 vCPUs (AMD EPYC).", "r²SCAN+rVV10 single point, 144 runs: from 13 s (32 atoms, 16 k-points) to 74 s (40 atoms, 32 k-points) on 16 vCPUs (AMD EPYC), summing to 65 min.", "phono3py and FourPhonon, phonon Boltzmann transport with three-phonon scattering and randomly sampled four-phonon processes, after a fit of force constants to given forces (8 atoms, 1,210 three-phonon q-points): 2.9 min on 16 vCPUs (AMD EPYC).", "Together these used 18 vCPU-hours."]}}